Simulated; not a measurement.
{"formula": "BaSi2O5", "space_group": "Pnma", "property": "surface energy and band edges", "of": {"face": "(1 0 0)", "termination": "Ba, with 2 O at 0.58 Å beneath it as cut"}, "method": {"name": "r²SCAN on a slab, with HSE06 for the band edges that are marked so", "program": "dft", "known_error": "In our tests on ten faces, ionisation energies were on average 0.4 eV off in HSE06 and 0.8 in r²SCAN, and up to 1.1 and 1.7 too low (MgO), and seven faces' affinities 0.3 and 0.4 eV off on average, and up to 0.9 and 1.2; the surface energy is untested."}, "notes": ["The band edges are the crystal's own, and leave out the face's states in the gap.", "The cut breaks 16.8 Ba–O (2.83 to 3.00 Å) bonds per nm², for the two new faces together.", "The slab is bare and stoichiometric. A learned potential (PET-OMat) chose its cut and starting positions, from which r²SCAN relaxed it, with its middle held. A reconstruction may have been missed.", "The remaining notes are on the crystal's structure and ground state.", "The gap in r²SCAN is typically 20 to 30% too narrow, by our tests."], "structure": {"cell": {"a": 13.557, "b": 7.7, "c": 4.633}, "sites": [["Ba", "4c", 0.0437, 0.25, 0.2152], ["Si", "8d", 0.1834, 0.5481, 0.6378], ["O", "4c", 0.3384, 0.25, 0.0448], ["O", "8d", 0.0865, 0.0375, 0.7619], ["O", "8d", 0.219, 0.0541, 0.3459]], "relaxed_in": "r²SCAN", "starting_structure": "a measured one from the Crystallography Open Database", "slab": {"atoms": 64, "thickness_A": 27.1, "surface_cell": {"a": 4.63, "b": 7.7, "gamma": 90.0}}}, "values": {"surface_energy_J_per_m2": 0.53, "ionisation_energy_eV": 5.22, "electron_affinity_eV": -0.28, "ionisation_energy_hse06_eV": 6.01, "electron_affinity_hse06_eV": -0.6, "filled_surface_states_above_valence_top_eV": 0.2, "tensile_surface_stress_averaged_over_directions_N_per_m": -0.1, "outer_atoms_move_out_from_slab_middle_A": {"Ba": -0.29}}, "ground_state": {"method": "r²SCAN", "program": "dft", "energy_above_hull_meV_per_atom": 0, "magnetic_order": "none"}, "notes_on_the_results": {"notes": ["The slab's lowest empty level lies 0.6 eV below the crystal's conduction band. It isn't counted as a state of the face, since it is bound by under 0.7 eV, if at all, and so probably spreads into the vacuum."]}, "run_times": {"this_property": ["The learned potential PET-OMat, first guess at the structure, which DFT may not use (32 atoms): 10 s on 4 vCPUs (Intel Xeon).", "The learned potential PET-OMat, screening and relaxations of candidate slabs, 3 runs (at most 128 atoms): from 3.0 min (1 face) to 9.0 min (14 faces) on 16 vCPUs, summing to 16 min.", "r²SCAN relaxation in a fixed cell, 6 runs (cell with vacuum): from 37 s (32 atoms, 12 k-points, 7 steps) to 15 min (96 atoms, 8 k-points, 19 steps) on 16 vCPUs (AMD EPYC), summing to 42 min.", "r²SCAN single point, 8 runs (cell with vacuum): from 7 s (32 atoms, 15 k-points) to 89 s (128 atoms, 5 k-points) on 16 vCPUs (AMD EPYC), summing to 5.5 min.", "r²SCAN single point, 4 runs (32 atoms): from 21 s (25 k-points) to 33 s (40 k-points) on 4 vCPUs (AMD EPYC), summing to 1.8 min.", "r²SCAN single point with band energies, 3 runs (cell with vacuum): from 46 s (64 atoms, 15 k-points, bands at 22 k-points) to 9.2 min (128 atoms, 5 k-points, bands at 13 k-points) on 16 vCPUs, summing to 13 min.", "r²SCAN single point with band energies, 2 runs (32 atoms, bands at 1 k-point): 24 s (20 k-points) and 26 s (18 k-points) on 4 vCPUs (Intel Xeon).", "HSE06 single point with band energies (32 atoms, 18 k-points, bands at 1 k-point): 2.3 min on 16 vCPUs (Intel Xeon).", "HSE06 single point, 2 runs (cell with vacuum): 1.8 min (32 atoms, 6 k-points) and 7.7 min (64 atoms, 3 k-points) on 16 vCPUs (AMD EPYC).", "HSE06 single point (96 atoms, 3 k-points, cell with vacuum): 12 min on 32 vCPUs (AMD EPYC).", "Together these used 30 vCPU-hours.", "These runs were for 3 cuts of its faces together."]}}